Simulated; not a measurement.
{"formula": "Y3ScSb2", "space_group": "Immm", "property": "magnetic moments under pressure", "method": {"name": "r²SCAN+rVV10, from cells of slightly less and more volume with the shape and atoms relaxed, at 0 K", "program": "dft", "known_error": "In our tests of r²SCAN on three strongly magnetic metals, the net moment's fall with pressure was within 12% of the measured one in two of them, but three times too small in YFe₂, and in 29 crystals whose d ln m/d ln V was 1 or more, another meta-GGA found no magnetic order in half, and typically differed by a factor of two in the rest."}, "notes": ["The values leave out spin–orbit coupling.", "The remaining notes are on the crystal's structure and ground state.", "r²SCAN+rVV10 can give a metal moments that are too large, or that the real one lacks, and can choose the wrong order."], "values": {"log_moment_slope_with_log_volume": 1.52, "hydrostatic_bulk_modulus_GPa": 66.3}, "structure": {"cell": {"a": 4.342, "b": 4.444, "c": 16.683}, "sites": [["Y", "2a", 0, 0, 0], ["Y", "4j", 0.5, 0, 0.178], ["Sc", "2c", 0.5, 0.5, 0], ["Sb", "4j", 0.5, 0, 0.3655]], "relaxed_in": "r²SCAN+rVV10", "starting_structure": "a calculated one from the Alexandria database"}, "ground_state": {"method": "r²SCAN+rVV10", "program": "dft", "energy_above_hull_meV_per_atom": 32, "magnetic_order": "ferromagnetic"}, "notes_on_the_results": {"notes": ["With 2% less and more volume (steps of 0.02 in ln V), and the shape and atoms relaxed, in the same magnetic order, the pressure changes by +1.38 and −1.27 GPa, which is a bulk modulus of 66.3 GPa. Each 1% of volume changes a by 0.40%, b by 0.36% and c by 0.25%.", "The integral of the spin density's size, which is 0.44 μB per atom, changes by −3.08% when squeezed and by +3.01% when stretched, so d ln m/d ln V is 1.52. The net moment changes by −0.073 and +0.071 μB per formula unit."]}, "run_times": {"this_property": ["r²SCAN+rVV10 relaxation in a fixed cell, 6 runs (6 atoms, 512 k-points, spin-polarised): from 29 s to 91 s (both of those: 3 steps) on 16 vCPUs (Intel Xeon), summing to 4.2 min."]}}